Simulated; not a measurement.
{"formula": "CuSbSe2", "space_group": "Pnma", "property": "point defect", "of": {"defect": "interstitial H"}, "method": {"name": "r²SCAN+rVV10 supercell at one k-point, searched from several starting structures in PBEsol, corrected for its size, and set against HSE06's band edges", "program": "VASP 6.6.1, with our DFT code for the band edges and the permittivity, and pydefect 0.10.1 for the correction", "known_error": "Hydrogen's levels were 0.07 eV from measured ones on average in eight semiconductors; formation energies were 0.5 eV off for Schottky and Frenkel pairs, nearly all in halides, and a like calculation of neutral oxygen vacancies was 0.8 eV off."}, "notes": ["Charges from +1 to −1 were calculated, in a supercell of 64 atoms whose images lie 10.2 Å apart. There, at one mean-value k-point, away from Γ, VASP relaxed 13 defect structures with PBEsol, and then, with r²SCAN+rVV10, the best at each charge that the defect held. A relaxation stops, often at its first step in the second functional, once it is predicted to gain under 4 meV more in the first or 8 meV in the second, and that gain is counted. One that runs out of steps may have up to 50 meV left. The size correction (after Kumagai and Oba) uses a static permittivity of 16 to 55 by axis.", "H₂ is taken as no richer than at 1000 K and 1 bar, and all else is at 0 K.", "Only its likeliest places were calculated, so a lower one may have been missed. Only the nearest neighbours are listed, so longer bonds may be left out.", "The remaining notes are on the crystal's structure and ground state.", "r²SCAN+rVV10 puts Cu's and Ag's filled d levels too high, so such a compound's gap is typically 0.6 to 1.1 eV too narrow, and can close."], "structure": {"cell": {"a": 6.347, "b": 3.969, "c": 14.923}, "sites": [["Cu", "4c", 0.2462, 0.25, 0.1716], ["Sb", "4c", 0.2749, 0.25, 0.9404], ["Se", "4c", 0.1213, 0.25, 0.3236], ["Se", "4c", 0.3756, 0.25, 0.5972]], "relaxed_in": "r²SCAN+rVV10", "starting_structure": "a calculated one from the Materials Project"}, "values": {"host_band_gap_eV": 1.21, "stable_charges": [1, -1], "transition_levels": [{"charges": "+1/-1", "above_valence_band_eV": 0.63, "below_conduction_band_eV": 0.58}], "formation_energy_with_fermi_level_at_valence_band_top_eV": {"+1": 1.02, "-1": 2.28}, "formation_energy_with_fermi_level_in_mid_gap_eV": 1.63, "growth_for_these_energies": {"favours_the_defect": "most", "chemical_potentials_from_elements_at_0_K_eV": {"H": -0.71}, "in_equilibrium_with": ["H₂ gas at 1000 K and 1 bar"]}}, "ground_state": {"method": "r²SCAN+rVV10", "program": "our DFT code", "energy_above_hull_meV_per_atom": 0, "magnetic_order": "none"}, "notes_on_the_results": {"notes": ["Aligned by the mean electrostatic potential, HSE06's valence-band top lies 0.41 eV below r²SCAN+rVV10's, and its conduction-band bottom 0.09 eV above r²SCAN+rVV10's, whose gap is 0.70 eV with the supercell's settings. These values leave out spin–orbit coupling, which narrows the ground state's gap by 0.04 eV. Unless it is said below, a deep level stays put while those edges move, so its depth changes by that edge's shift.", "The level (+1/−1) takes more than one electron at once (negative U), and there the charge 0 lies 0.57 eV higher by a hydrogen-like estimate.", "At a charge of +1, it has 1 Se at 1.52 Å and 1 Cu at 1.79 Å. At a charge of −1, it has 1 Sb at 1.85 Å and 1 Se at 2.24 Å."]}, "run_times": {"this_property": ["Our DFT code, r²SCAN single point, 2 runs (16 atoms): 11 s (24 k-points) and 31 s (112 k-points) on 4 vCPUs (AMD EPYC).", "Our DFT code, r²SCAN single point with band energies, 3 runs (16 atoms, 72 k-points): from 9 s (bands at 32 k-points) to 17 s (bands at 95 k-points) on 16 vCPUs (AMD EPYC), summing to 36 s.", "Our DFT code, r²SCAN single point with band energies, 2 runs (16 atoms): 22 s (72 k-points, bands at 6 k-points) and 24 s (64 k-points, bands at 4 k-points) on 4 vCPUs (AMD EPYC).", "Our DFT code, HSE06 single point with band energies (16 atoms, 64 k-points, bands at 3 k-points): 3.3 min on 32 vCPUs (AMD EPYC).", "Our DFT code, HSE06 single point (16 atoms, 64 k-points): 2.2 min on 32 vCPUs (AMD EPYC).", "Our DFT code, r²SCAN DFPT Γ-point phonons, permittivity and Born charges with their ground state (16 atoms, 72 k-points, 200-point k-mesh for the density and further k-points of its own for the field's response): 6.0 min on 16 vCPUs (AMD EPYC).", "pydefect, finite-size charge corrections, 13 runs: 2 to 3 s each on 4 vCPUs (AMD EPYC), summing to 34 s.", "Its runs, timed or not, include those on the perfect crystal, and any on an element, but not those behind its hull of competing phases."]}}